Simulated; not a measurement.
{"formula": "Ca2Ni15Zn2", "space_group": "R-3m", "property": "electric field gradients and quadrupole couplings", "method": {"name": "r²SCAN", "program": "our DFT code", "known_error": "In our tests on 74 crystals, none a known magnet or with a U, 83 quadrupole couplings lay typically 10% from the measured ones, but small ones can be far off, and in four salts with nearly degenerate d orbitals Fe's Mössbauer splittings were mostly 1.6 to 3 times too large."}, "notes": ["The gradients are for atoms at rest. Vzz is the tensor's principal value of largest size. A coupling is the size of eQVzz/h, for the isotope's tabulated quadrupole moment Q (Stone, IAEA, INDC(NDS)-0833, 2021). A site's number counts its element's sites in the structure's order.", "The gradients are those of the magnetic state, whose order, uneven filling of the orbitals or slight distortion can give a site a gradient or an asymmetry that the structure's symmetry forbids. Where it makes a site's atoms differ, the largest is given. An NQR line leaves out the hyperfine field of that order, which would split it.", "The remaining notes are on the crystal's structure and ground state.", "r²SCAN can give a metal moments that are too large, or that the real one lacks, and can choose the wrong order."], "caution": "Some of these results are doubtful; see the notes after them.", "structure": {"cell": {"a": 8.297, "c": 12.019}, "sites": [["Ca", "6c", 0, 0, 0.3479], ["Ni", "9d", 0.5, 0, 0.5], ["Ni", "18f", 0.2934, 0, 0], ["Ni", "18h", 0.1649, 0.8351, 0.1789], ["Zn", "6c", 0, 0, 0.1014]], "relaxed_in": "r²SCAN", "starting_structure": "a calculated one from the Alexandria database"}, "values": {"sites": {"Ca": {"Vzz_1e21_V_per_m2": 1.98, "asymmetry": 0.0, "isotope": "43Ca", "quadrupole_coupling_size_MHz": 1.95, "highest_NQR_line_MHz": 0.419}, "Ni1": {"Vzz_1e21_V_per_m2": -0.43, "asymmetry": 0.14, "isotope": "61Ni", "quadrupole_coupling_size_MHz": 1.66, "highest_NQR_line_MHz": 0.835}, "Ni2": {"Vzz_1e21_V_per_m2": -0.95, "asymmetry": 0.91, "isotope": "61Ni", "quadrupole_coupling_size_MHz": 3.71, "highest_NQR_line_MHz": 2.1}, "Ni3": {"Vzz_1e21_V_per_m2": -0.98, "asymmetry": 0.34, "isotope": "61Ni", "quadrupole_coupling_size_MHz": 3.86, "highest_NQR_line_MHz": 1.96}, "Zn": {"Vzz_1e21_V_per_m2": 4.4, "asymmetry": 0.0, "Vzz_axis": "along c (towards a neighbouring Zn)", "isotope": "67Zn", "quadrupole_coupling_size_MHz": 13.0, "highest_NQR_line_MHz": 3.9}}}, "ground_state": {"method": "r²SCAN", "program": "our DFT code", "energy_above_hull_meV_per_atom": 18, "magnetic_order": "ferromagnetic"}, "notes_on_the_results": {"notes": ["The gradient at Ni1, Ni2 and Ni3 is less sure than the known error says. In our repeats of gradients over 0.3 × 10²¹ V/m² that passed our other checks, our DFT code's and VASP's sizes differed by over a quarter at 17 of 48 sites of Ni and 12 of 44 of Ir, against 4% of all others.", "At Ca, Ni1, Ni2 and Ni3, a coarser mesh of k-points may change the gradient by up to a quarter, or by 0.04 × 10²¹ V/m² where it is small.", "Where the asymmetry is near 1, Vzz's sign and axis say little."]}, "run_times": {"this_property": ["Our DFT code, r²SCAN single point with electric field gradients, 2 runs (19 atoms, spin-polarised): 68 s (864 k-points) and 80 s (400 k-points) on 16 vCPUs."]}}